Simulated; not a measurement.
{"material": "amorphous Ti₂₇La₂₆Nb₁₉Te₂₈ oxide", "family": "optical oxide films and glasses", "design": {"base": "Ti", "second": "La", "second_percent": 26, "third": "Te", "third_percent": 28, "fourth": "Nb", "fourth_percent": 19}, "nominal_atomic_percent": {"La": 8.77, "Nb": 6.41, "O": 66.27, "Te": 9.44, "Ti": 9.11}, "method": "The learned potential PET-MAD-S 1.6 cooled 6 melts of about 99 atoms (starting temperature 3300 to 4300 K) at 72 to 95 K/ps, with its pressure corrected to DFT's, to 45% of their starting temperature, and then to 300 K in a few ps. r²SCAN+rVV10 then relaxed each glass's atoms and volume at 0 K. Springs kept the hot anions from pairing. So fast a quench leaves more disorder than a real glass has, and the composition may really crystallise or unmix. VASP then calculated the cells in r²SCAN+rVV10 at one k-point, without spin. A cell counts as relaxed if no force is over 0.15 eV/Å. A learned potential proposes how the ions follow a strain or a field, and directions in which it slides are pinned. That can leave one cell's modulus a fifth too high. The moduli are Voigt's averages, an upper bound. Neighbours are counted within 1.32 times the cation's usual distance to its three nearest anions, and their means are over the cations. The mean bond length averages each kind of bond's median. The formation energy is from the elements' crystals and molecules, whose runs had their own cutoff and k-meshes, with no correction. The electrons' responses are plain r²SCAN's. The spectrum is of independent electrons on a finer mesh, with the empty bands raised by HSE06's shift. Tauc's line is fitted where α is 30,000 to 200,000 per cm, and no gap is given where it ends well below the cells' lowest transitions. The index is at 633 nm, from ε∞ in a finite field, with that spectrum's dispersion.", "check_against_measurements": {"summary": "Against measurements on dense films and bulk glasses of oxides and oxynitrides, this method's mean error, and its root-mean-square error in a change, were: density 1% low and 5% (45 cases); Young's modulus 18% low and 21% (29 cases); index 1% high and 3% (34 cases); dielectric constant κ 3% low and 37% (76 cases); Tauc gap 13% low and 23% (31 cases, and 1 with no value). Over amorphous materials of all sorts, they were 1% high and 2% for 50 bond lengths, and 1% high and 13% for 53 coordination numbers. No formation energy or thermal conductivity was compared.", "properties": {"density": {"bar": "met", "least_change_taken_as_resolved": "12%"}, "Young's modulus": {"bar": "missed, with an error in a change of 21% (23% among films), against a bar of 11% and 64% for predicting no change", "least_change_taken_as_resolved": "26%"}, "refractive index": {"bar": "missed, with an error in a change of 4.1% among films, against a bar of 3.5% and 19% for predicting no change", "least_change_taken_as_resolved": "7%"}, "dielectric constant κ": {"bar": "missed, with an error in a change of 37% (45% among films), against a bar of 15% and 90% for predicting no change", "least_change_taken_as_resolved": "57%"}, "Tauc gap": {"bar": "missed, with an error in a change of 23%, against a bar of 9% and 39% for predicting no change", "least_change_taken_as_resolved": "26%"}, "mean bond length": {"bar": "missed, with an error in a change of 2.7% among films, against a bar of 2% and 22% for predicting no change", "least_change_taken_as_resolved": "4%"}, "mean coordination number": {"bar": "missed, with an error in a change of 13% (15% among films), against a bar of 10% and 69% for predicting no change", "least_change_taken_as_resolved": "17%"}}}, "density_g_per_cm3": {"mean": 5.227, "standard_error": 0.043, "cells": 6}, "youngs_modulus_gpa": {"mean": 70.175, "standard_error": 2.09, "cells": 6}, "refractive_index": {"mean": 2.177, "standard_error": 0.01, "cells": 4}, "static_dielectric_constant": {"mean": 23.307, "standard_error": 0.634, "cells": 4}, "tauc_gap_ev": {"mean": 3.887, "standard_error": 0.041, "cells": 4}, "mean_coordination": {"mean": 5.647, "standard_error": 0.062, "cells": 6}, "mean_bond_length_angstrom": {"mean": 2.158, "standard_error": 0.008, "cells": 6}, "formation_energy_ev_per_atom": {"mean": -2.741, "standard_error": 0.022, "cells": 6}, "reuss_lower_bound_on_youngs_modulus_gpa": 60.998, "neighbours": {"La": {"O": {"number": 7.865, "median_distance_angstrom": 2.54}}, "Nb": {"O": {"number": 5.737, "median_distance_angstrom": 1.981}}, "O": {"La": {"number": 1.035, "median_distance_angstrom": 2.54}, "Nb": {"number": 0.552, "median_distance_angstrom": 1.981}, "Te": {"number": 0.552, "median_distance_angstrom": 1.927}, "Ti": {"number": 0.734, "median_distance_angstrom": 1.926}}, "Te": {"O": {"number": 3.825, "median_distance_angstrom": 1.927}}, "Ti": {"O": {"number": 5.37, "median_distance_angstrom": 1.926}}}, "spectrum": {"note": "Near and below the gap it includes the defect states that so fast a quench leaves.", "photon_energy_ev": [2.9, 3.4, 3.9, 4.4, 4.9, 5.4, 5.9, 6.4, 6.9], "epsilon_2": [0.0, 0.0, 0.063, 0.506, 1.674, 3.508, 4.741, 5.287, 5.312]}, "notes_on_the_results": {"remarks": ["HSE06's highest filled and lowest empty levels at Γ, which may be a defect's, lie 3.57, 3.55, 3.73, 4.06 eV apart in the cells. It puts the six levels on each side of the gap 1.04 eV further apart, on average, than r²SCAN does.", "Tauc's line is fitted to the cells' mean r²SCAN spectrum of independent electrons, raised by that much, where α is 30,000 to 200,000 cm⁻¹. α first reaches 10,000 cm⁻¹ at 4.10 eV and 100,000 cm⁻¹ at 4.75 eV.", "The cells' own indices are 2.182, 2.178, 2.151, 2.199, and those cells' mean density is 5.202 g/cm³."]}, "run_times": ["melt and quench on the learned potential PET-MAD-S 1.6 (with VASP's single points, to correct its pressure), 6 runs (98 to 101 atoms): 4,878 to 8,306 s each on 4 vCPUs (AMD EPYC, Intel Xeon).", "r²SCAN+rVV10 relaxation in VASP, 6 runs (98 to 101 atoms): 950 to 1,825 s each on 16 vCPUs (AMD EPYC, Intel Xeon).", "r²SCAN response to a field in VASP, 4 runs (98 to 101 atoms): 3,172 to 4,492 s each on 16 vCPUs (AMD EPYC, Intel Xeon).", "r²SCAN response to a field in VASP (again, by damped steps, as the Born charges had missed their sum rule) (101 atoms): 5,274 s on 16 vCPUs (AMD EPYC).", "r²SCAN+rVV10 force constants in VASP, 4 runs (98 to 101 atoms): 859 to 2,793 s each on 16 vCPUs (AMD EPYC, Intel Xeon).", "r²SCAN+rVV10 elastic constants in VASP, 6 runs (98 to 101 atoms): 1,124 to 3,204 s each on 16 vCPUs (AMD EPYC, Intel Xeon).", "HSE06 levels in VASP, 4 runs (98 to 101 atoms): 489 to 554 s each on 16 vCPUs (AMD EPYC).", "r²SCAN optical spectrum in VASP, 4 runs (98 to 101 atoms): 1,246 to 1,586 s each on 16 vCPUs (AMD EPYC)."]}